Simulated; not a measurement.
{"formula": "ZrRhPdAl", "space_group": "F-43m", "property": "Bader charges", "method": {"name": "r²SCAN, with Bader's analysis of the density", "program": "our DFT code", "known_error": "In our tests on over 100 crystals, our DFT code's and VASP's mean charges of an element differed by 0.01 e in the median, and by about 0.3 e at most, in perchlorates, where our DFT code's match a calculation with all the electrons."}, "notes": ["A Bader charge is not an oxidation state: in a salt it's usually smaller, and in an alloy it also counts how the atoms share the space.", "Our own script averages the atoms' charges, and gives any maximum of the density on a bond between two like atoms of a non-metal or metalloid to those atoms.", "Electrons between the atoms, as in an electride, count as an atom's unless the density has a maximum there."], "structure": {"cell": {"a": 6.363}, "sites": [["Zr", "4a", 0, 0, 0], ["Rh", "4c", 0.25, 0.25, 0.25], ["Pd", "4d", 0.75, 0.75, 0.75], ["Al", "4b", 0.5, 0.5, 0.5]], "relaxed_in": "r²SCAN", "starting_structure": "a calculated one from the Alexandria database"}, "values": {"mean_charges_e": {"Zr": 1.73, "Rh": -1.7, "Pd": -1.33, "Al": 1.31}, "mean_basin_volumes_Å3": {"Zr": 12.5, "Rh": 22.1, "Pd": 20.4, "Al": 9.3}}, "ground_state": {"method": "r²SCAN", "program": "our DFT code", "energy_above_hull_meV_per_atom": 56, "magnetic_order": "none"}, "run_times": {"this_property": ["Our DFT code, r²SCAN single point with Bader charges (4 atoms, 15×15×15 k-mesh): 16 s on 4 vCPUs (Intel Xeon)."]}}